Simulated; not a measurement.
{"formula": "Fe2TaGe", "space_group": "Fm-3m", "property": "Bader charges", "method": {"name": "r²SCAN, with Bader's analysis of the density", "program": "our DFT code", "known_error": "In our tests on over 100 crystals, our DFT code's and VASP's mean charges of an element differed by 0.01 e in the median, and by about 0.3 e at most, in perchlorates, where our DFT code's match a calculation with all the electrons."}, "notes": ["A Bader charge is not an oxidation state: in a salt it's usually smaller, and in an alloy it also counts how the atoms share the space.", "Our own script averages the atoms' charges, and gives any maximum of the density on a bond between two like atoms of a non-metal or metalloid to those atoms.", "Electrons between the atoms, as in an electride, count as an atom's unless the density has a maximum there.", "The values leave out spin–orbit coupling.", "The remaining notes are on the crystal's structure and ground state.", "r²SCAN puts the magnetic metals Cr, Fe and Co too low in energy beside many of their compounds, so one that has been made can seem unstable, most of all where that element is among its competing phases.", "r²SCAN can give a metal moments that are too large, or that the real one lacks, and can choose the wrong order."], "caution": "The crystal's structure or ground state is in some doubt; see the notes after the results.", "values": {"mean_charges_e": {"Fe": -0.3, "Ta": 1.0, "Ge": -0.4}, "mean_basin_volumes_Å3": {"Fe": 11.9, "Ta": 13.5, "Ge": 14.7}}, "structure": {"cell": {"a": 5.929}, "sites": [["Fe", "8c", 0.25, 0.25, 0.25], ["Ta", "4a", 0, 0, 0], ["Ge", "4b", 0.5, 0.5, 0.5]], "relaxed_in": "r²SCAN", "starting_structure": "a calculated one from the Open Quantum Materials Database"}, "ground_state": {"method": "r²SCAN", "program": "our DFT code", "energy_above_hull_meV_per_atom": 108, "magnetic_order": "antiferromagnetic"}, "notes_on_the_results": {"notes": ["The remaining notes are on the crystal's structure and ground state.", "In its magnetic order, a distortion strains the crystal by up to 2.7%, which is averaged out in the structure that is given."]}, "run_times": {"this_property": ["Our DFT code, r²SCAN single point with Bader charges (8 atoms, 768 k-points, spin-polarised): 75 s on 4 vCPUs (AMD EPYC)."]}}